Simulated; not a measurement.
{"formula": "LaY2Si6", "space_group": "P6/mmm", "property": "orbital make-up of the electronic states", "method": {"name": "r²SCAN, with Löwdin's projections of the states", "program": "our DFT code", "known_error": "In our tests on 61 crystals, our DFT code and VASP agreed within 0.05 eV on a centre and 1 point on a share nine times in ten, but another choice of orbitals often changes a share by 10 to 60% of itself, and typically moves a centre by 0.1 eV, or by 0.3 for an early metal's d and 0.7 for a metal's p."}, "notes": ["Our DFT code projects the states on free atoms' orbitals, made orthogonal by Löwdin's method, and our own script averages over energy, so counts and shares are approximate.", "A shell's centre is the mean energy of the middle 80% of its filled states, over all its element's atoms, and its marks are the means around their 10% and 90% points. Its count includes its share of the bonds, so a formally empty shell has one too.", "Energies are from the Fermi level, and states are counted down to −12 eV, or −17 for La 5d, Y 4d and Si 3p. A shell may have gaps between its marks, so its centre is a mean and needn't be a level. Weight in a distant band can pull a mark far out, and the centre too.", "Densities of states are of both spins, and are converged to about 5%, except beside narrow peaks and in dips. Those at the Fermi level are averaged over about 0.1 eV, so beside a steep edge they take in its tail.", "The rest of the states lies in shells that aren't named, such as most elements' outer s, or in no orbital, as between the atoms. Most metals' empty p shells aren't projected on, so their neighbours' counts and shares take in part of that weight.", "The d shells of La and Y are wide enough to take in part of the neighbours' states, so their weight in the filled states and at the Fermi level can be too high.", "The f shell of La is empty in the free atom, so its count is mixed in from other states, and its weight in the filled states and at the Fermi level depends much on the projection."], "values": {"filled_shells": {"La 5d": {"electrons_per_atom": 2.4, "centre_eV": -3.01, "lower_mark_eV": -8.9, "upper_mark_eV": -0.5}, "La 4f": {"electrons_per_atom": 0.2, "centre_eV": -1.34, "lower_mark_eV": -5.6, "upper_mark_eV": -0.1}, "Y 4d": {"electrons_per_atom": 2.2, "centre_eV": -2.77, "lower_mark_eV": -8.6, "upper_mark_eV": -0.4}, "Si 3p": {"electrons_per_atom": 2.8, "centre_eV": -4.22, "lower_mark_eV": -8.7, "upper_mark_eV": -1.2}}, "states_at_the_fermi_level_per_eV_per_atom": 0.65, "mean_states_per_eV_per_atom_in_ranges_from_the_fermi_level": {"−1.5 to 0 eV": 0.4, "−0.3 to 0 eV": 0.58, "0 to 0.3 eV": 0.55, "0 to 1.5 eV": 0.5}, "shares_at_the_fermi_level_percent": {"Si 3p": 39, "Y 4d": 22, "La 5d": 11, "La 4f": 5, "the rest": 24}, "states_at_the_fermi_level_per_eV_per_atom_of_its_element": {"La 5d": 0.64, "La 4f": 0.28, "Y 4d": 0.64, "Si 3p": 0.37}}, "structure": {"cell": {"a": 7.092, "c": 4.123}, "sites": [["La", "1a", 0, 0, 0], ["Y", "2c", "1/3", "2/3", 0], ["Si", "6k", 0.3371, 0, 0.5]], "relaxed_in": "r²SCAN", "starting_structure": "a calculated one from the Alexandria database"}, "ground_state": {"method": "r²SCAN", "program": "our DFT code", "energy_above_hull_meV_per_atom": 82, "magnetic_order": "none"}, "notes_on_the_results": {"notes": ["Within 1.5 eV of the Fermi level the density of states, per eV and atom and averaged over about 0.1 eV, is highest (0.65) at the Fermi level. Within 1.5 eV of the Fermi level it is lowest (0.30) at −1.05 eV."]}, "run_times": {"this_property": ["Our DFT code, r²SCAN single point with density of states (9 atoms, 324 k-points, 1,936-point k-mesh for the density of states): 9 s on 16 vCPUs (AMD EPYC)."]}}